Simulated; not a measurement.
{"formula": "La3EuZr4O14", "space_group": "R-3m", "property": "electric field gradients and quadrupole couplings", "method": {"name": "r²SCAN", "program": "dft", "known_error": "In our tests on 74 crystals, none a known magnet or with a U, 83 quadrupole couplings lay typically 10% from the measured ones, but small ones can be far off, and in four salts with nearly degenerate d orbitals Fe's Mössbauer splittings were mostly 1.6 to 3 times too large."}, "notes": ["The gradients are for atoms at rest. Vzz is the tensor's principal value of largest size. A coupling is the size of eQVzz/h, for the isotope's tabulated quadrupole moment Q (Stone, IAEA, INDC(NDS)-0833, 2021). A site's number counts its element's sites in the structure's order.", "Spin–orbit coupling is left out, which can move the gradients at and beside Eu. In our tests it moved some heavy elements' by next to nothing, and Bi's in Bi₂Se₃ by over half.", "The gradients are those of the magnetic state, whose order, uneven filling of the orbitals or slight distortion can give a site a gradient or an asymmetry that the structure's symmetry forbids. Where it makes a site's atoms differ, the largest is given. An NQR line leaves out the hyperfine field of that order, which would split it.", "The remaining notes are on the crystal's structure and ground state.", "r²SCAN puts Eu's filled 4f levels too high, which narrows the gap of a compound of divalent Eu or closes it, and its volume can be 5% too small. It also binds trivalent Eu too weakly, by about 0.6 eV for each Eu atom beyond its usual error, in our test against measurement.", "Beside the open 4f shell of trivalent Ce, Eu or Yb, the gap in r²SCAN usually opens at the 4f levels, and was 4 to 8 times too narrow in our tests on five oxides.", "r²SCAN can choose the wrong magnetic order, or give one to a crystal that really has none."], "caution": "Some of these results are doubtful; see the notes after them.", "structure": {"cell": {"a": 7.615, "c": 18.628}, "sites": [["La", "9d", 0.5, 0, 0.5], ["Eu", "3a", 0, 0, 0], ["Zr", "3b", 0, 0, 0.5], ["Zr", "9e", 0.5, 0, 0], ["O", "6c", 0, 0, 0.1211], ["O", "18h", 0.1384, 0.8616, 0.4442], ["O", "18h", 0.139, 0.861, 0.6938]], "relaxed_in": "r²SCAN", "starting_structure": "a guess, made by putting other elements into another crystal's structure, and relaxing or resizing it with learned potentials"}, "values": {"sites": {"La": {"Vzz_1e21_V_per_m2": -13.9, "asymmetry": 0.06, "Vzz_axis": "towards a neighbouring O", "isotope": "139La", "quadrupole_coupling_size_MHz": 69.2, "highest_NQR_line_MHz": 14.8}, "Eu": {"Vzz_1e21_V_per_m2": null}, "Zr1": {"Vzz_1e21_V_per_m2": 12.2, "asymmetry": 0.0, "isotope": "91Zr", "quadrupole_coupling_size_MHz": 51.9, "highest_NQR_line_MHz": 15.6}, "Zr2": {"Vzz_1e21_V_per_m2": 12.3, "asymmetry": 0.06, "isotope": "91Zr", "quadrupole_coupling_size_MHz": 52.3, "highest_NQR_line_MHz": 15.7}, "O1": {"Vzz_1e21_V_per_m2": 1.22, "asymmetry": 0.0, "isotope": "17O", "quadrupole_coupling_size_MHz": 0.757, "highest_NQR_line_MHz": 0.227}, "O2": {"Vzz_1e21_V_per_m2": 2.11, "asymmetry": 0.8, "isotope": "17O", "quadrupole_coupling_size_MHz": 1.31, "highest_NQR_line_MHz": 0.357}, "O3": {"Vzz_1e21_V_per_m2": 2.44, "asymmetry": 0.92, "isotope": "17O", "quadrupole_coupling_size_MHz": 1.51, "highest_NQR_line_MHz": 0.404}}}, "ground_state": {"method": "r²SCAN", "program": "dft", "energy_above_hull_meV_per_atom": 1, "magnetic_order": "ferromagnetic", "kind_of_order_is_decided_in_this_method": false}, "notes_on_the_results": {"notes": ["In 10²¹ V/m², Vzz comes out as −21.9 (asymmetry 0.00) at Eu. That isn't given as a value, since the f shell isn't half full, and this calculation can't be relied on for which of its orbitals are filled.", "Among the atoms of La, Vzz lies along 3 different directions.", "Where the asymmetry is near 1, Vzz's sign and axis say little.", "The remaining notes are on the crystal's structure and ground state.", "Its Eu has a moment of about 6 μB, which marks it as trivalent, or nearly so. The real trivalent ion has no moment in its ground state, since its orbital moment, which is left out here, cancels its spin. r²SCAN also puts its one empty majority-spin 4f level at or just above the Fermi level, which closes any real gap or makes it far too narrow.", "The magnetic order is undecided, since the lowest states are too close to rank with confidence. The spins lie 7.6 Å or more apart and hardly couple, so they would be paramagnetic at all but the lowest temperatures.", "The gap depends on the order: in r²SCAN and on the same k-points, another state, with opposed spins and no net moment, has a gap that is 0.07 eV wider."]}, "run_times": {"this_property": ["r²SCAN single point with electric field gradients (22 atoms, 128 k-points, spin-polarised): 39 s on 16 vCPUs (Intel Xeon)."]}}